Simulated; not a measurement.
{"formula": "C16H14INS", "space_group": "P-1", "property": "Bader charges", "method": {"name": "r²SCAN+rVV10, with Bader's analysis of the density", "program": "our DFT code", "known_error": "In our tests on over 100 crystals, our DFT code's and VASP's mean charges of an element differed by 0.01 e in the median, and by about 0.3 e at most, in perchlorates, where our DFT code's match a calculation with all the electrons."}, "notes": ["Sites are numbered by element in the order of the structure's list, and are given only where an element's atoms differ by 0.05 e or more.", "A Bader charge is not an oxidation state: in a salt it's usually smaller, and in an alloy it also counts how the atoms share the space.", "Our own script averages the atoms' charges, and gives any maximum of the density on a bond between two like atoms of a non-metal or metalloid to those atoms.", "The values leave out spin–orbit coupling.", "The remaining notes are on the crystal's structure and ground state.", "With spin–orbit coupling a gap in r²SCAN+rVV10 is usually too narrow, so it needn't be nearer the real one than the gap without."], "caution": "The crystal's structure or ground state is in some doubt; see the notes after the results.", "values": {"mean_charges_e": {"C": 0.03, "H": 0.09, "N": -1.29, "S": 0.28, "I": -0.73}, "charges_of_unlike_sites_e": {"C1": -0.02, "C2": 0.38, "C3": 0.01, "C4": -0.01, "C5": 0.0, "C6": 0.26, "C7": 0.47, "C8": -0.28, "C9": -0.03, "C10": 0.01, "C11": -0.02, "C12": -0.03, "C13": 0.0, "C14": -0.01, "C15": -0.02, "C16": -0.2, "H1": 0.09, "H2": 0.12, "H3": 0.07, "H4": 0.11, "H5": 0.1, "H6": 0.08, "H7": 0.07, "H8": 0.08, "H9": 0.09, "H10": 0.07, "H11": 0.11, "H12": 0.08, "H13": 0.07, "H14": 0.1}, "mean_basin_volumes_Å3": {"C": 10.4, "H": 6.2, "N": 11.4, "S": 27.0, "I": 56.5}}, "structure": {"cell": {"a": 7.824, "b": 9.612, "c": 10.541, "alpha": 98.67, "beta": 93.64, "gamma": 112.59}, "sites": [["C", "2i", 0.0306, 0.26, 0.1724], ["C", "2i", 0.0496, 0.059, 0.2816], ["C", "2i", 0.1084, 0.2172, 0.277], ["C", "2i", 0.1067, 0.8487, 0.9172], ["C", "2i", 0.1293, 0.0158, 0.3838], ["C", "2i", 0.1365, 0.2124, 0.8151], ["C", "2i", 0.1717, 0.0061, 0.9097], ["C", "2i", 0.2055, 0.5643, 0.6677], ["C", "2i", 0.2413, 0.3279, 0.376], ["C", "2i", 0.2461, 0.6904, 0.6097], ["C", "2i", 0.2601, 0.1272, 0.4789], ["C", "2i", 0.3158, 0.2837, 0.4764], ["C", "2i", 0.3244, 0.1206, -0.0018], ["C", "2i", 0.3874, 0.8221, 0.6851], ["C", "2i", 0.397, 0.0933, 0.1079], ["C", "2i", 0.4557, 0.7958, 0.7999], ["H", "2i", 0.0152, 0.2285, 0.7753], ["H", "2i", 0.0799, 0.3809, 0.167], ["H", "2i", 0.0891, 0.8968, 0.3907], ["H", "2i", 0.1007, 0.4497, 0.6332], ["H", "2i", 0.1723, 0.8151, 0.994], ["H", "2i", 0.1796, 0.6869, 0.5154], ["H", "2i", 0.1748, 0.2752, 0.9143], ["H", "2i", 0.2544, 0.2561, 0.7609], ["H", "2i", 0.2814, 0.4478, 0.3695], ["H", "2i", 0.3222, 0.0938, 0.5576], ["H", "2i", 0.342, 0.9802, 0.1336], ["H", "2i", 0.3876, 0.2339, 0.9753], ["H", "2i", 0.4187, 0.3675, 0.5533], ["H", "2i", 0.4439, 0.9346, 0.6593], ["N", "2i", 0.0859, 0.0486, 0.8152], ["S", "2i", 0.3403, 0.6051, 0.8129], ["I", "2i", 0.3219, 0.71, 0.2308]], "relaxed_in": "r²SCAN+rVV10", "starting_structure": "a measured one from the Crystallography Open Database"}, "ground_state": {"method": "r²SCAN+rVV10", "program": "our DFT code", "energy_above_hull_meV_per_atom": 187, "magnetic_order": "none"}, "notes_on_the_results": {"notes": ["The basins leave out 3% of the cell, where the density is under 0.001 electrons per bohr³.", "The remaining notes are on the crystal's structure and ground state.", "In our tests on crystals of molecules, so narrow a gap in r²SCAN+rVV10 was typically 25 to 40% narrower than HSE06's, which may itself be too narrow."]}, "run_times": {"this_property": ["Our DFT code, r²SCAN+rVV10 single point with Bader charges (66 atoms, 60 k-points): 27 s on 16 vCPUs (AMD EPYC)."]}}